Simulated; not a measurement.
{"formula": "CsIO3", "space_group": "R3m", "property": "Seebeck coefficient against doping and temperature", "of": {"carriers": "holes"}, "method": {"name": "Boltzmann equation at a constant relaxation time, on HSE06's bands with spin–orbit coupling, as our own script fitted them to its levels and r²SCAN's", "program": "The DFT code and BoltzTraP2 26.3.1", "known_error": "In our only tests with gaps over 1 eV in r²SCAN, on three oxides and TiCoSb, whose gaps reach 2.2 eV, it fell short of all 14 measured coefficients, typically by a third."}, "notes": ["BoltzTraP2 interpolated the bands from 130 k-points that symmetry leaves distinct, and misses further points near the edges by about 1 meV.", "Each mass is that of one parabolic band with as many holes and the same conductivity or Seebeck coefficient.", "The values without an axis are for grains of all orientations side by side.", "While one sign of carrier conducts, the coefficient depends on how the relaxation time changes with energy, and not on its length. The second set of values has scattering in proportion to the density of states, which in doped crystals missed measurements by more, nearly always falling short, and sometimes had the wrong sign.", "The highest power factor is sought among the dopings of 10¹⁷ to 10²¹ per cm³ that give the coefficient the carriers' own sign, and leave the Fermi level within 0.5 eV of the gap.", "Doping only moves the Fermi level in the static crystal's bands, which is crude at 10²¹ per cm³. Phonon drag and polarons are left out, and whether the crystal can be so doped or so heated isn't calculated.", "The remaining notes are on the crystal's structure and ground state.", "The gap in r²SCAN is typically 20 to 30% too narrow, by our tests.", "With spin–orbit coupling a gap in r²SCAN is usually too narrow, so it needn't be nearer the real one than the gap without."], "values": {"net_doping_per_cm3": [1e+18, 1e+19, 1e+20, 1e+21], "seebeck_coefficient_microvolt_per_K": {"300 K": [502, 306, 128, 36], "600 K": [594, 396, 207, 74], "900 K": [654, 457, 264, 111]}, "seebeck_coefficient_with_scattering_by_density_of_states_microvolt_per_K": {"300 K": [456, 260, 86, 0], "600 K": [535, 337, 148, 11], "900 K": [585, 387, 193, 32]}, "seebeck_coefficient_by_axis_microvolt_per_K": {"a": {"300 K": [510, 313, 131, 36], "600 K": [598, 400, 210, 76], "900 K": [658, 460, 268, 115]}, "c": {"300 K": [495, 299, 125, 36], "600 K": [590, 392, 204, 72], "900 K": [650, 452, 260, 105]}}, "conductivity_over_relaxation_time_1e18_per_ohm_m_s": {"300 K": [0.024, 0.24, 2.4, 17], "600 K": [0.022, 0.22, 2.1, 16], "900 K": [0.019, 0.19, 1.9, 14]}, "conductivity_over_relaxation_time_by_axis_1e18_per_ohm_m_s": {"a": {"300 K": [0.018, 0.18, 1.8, 13], "600 K": [0.017, 0.17, 1.7, 12], "900 K": [0.015, 0.15, 1.5, 11]}, "c": {"300 K": [0.037, 0.37, 3.4, 24], "600 K": [0.032, 0.32, 3.1, 22], "900 K": [0.028, 0.28, 2.7, 20]}}, "fermi_level_below_the_valence_band_top_eV": {"300 K": [-0.09, -0.03, 0.06, 0.27], "600 K": [-0.23, -0.11, 0.02, 0.26], "900 K": [-0.4, -0.22, -0.03, 0.23]}, "conductivity_mass_in_electron_masses": {"300 K": [1.2, 1.2, 1.2, 1.7], "600 K": [1.3, 1.3, 1.3, 1.8], "900 K": [1.5, 1.5, 1.5, 2.0]}, "seebeck_mass_in_electron_masses": {"300 K": [1.1, 1.1, 1.1, 1.2], "600 K": [1.1, 1.1, 1.1, 1.3], "900 K": [1.2, 1.2, 1.2, 1.4]}, "highest_power_factor_over_relaxation_time_1e10_W_per_m_K2_s": {"300 K": 3.9, "600 K": 10, "900 K": 18}, "doping_at_that_power_factor_per_cm3": {"300 K": 9e+19, "600 K": 3e+20, "900 K": 6e+20}, "seebeck_coefficient_at_that_power_factor_microvolt_per_K": {"300 K": 136, "600 K": 142, "900 K": 141}, "gap_of_these_bands_eV": 4.1}, "structure": {"cell": {"a": 6.632, "c": 8.122}, "sites": [["Cs", "3a", 0, 0, 0], ["I", "3a", 0, 0, 0.4823], ["O", "9b", 0.1399, 0.8601, 0.3787]], "relaxed_in": "r²SCAN", "starting_structure": "a calculated one from the Open Quantum Materials Database"}, "ground_state": {"method": "r²SCAN", "program": "dft", "energy_above_hull_meV_per_atom": 0, "magnetic_order": "none"}, "notes_on_the_results": {"notes": ["The bands are r²SCAN's, corrected by a fit to HSE06's own levels at 60 k-points. Near the edges the fit misses a point that is left out of it by about 1 meV, on average.", "The bands have a gap of 4.10 eV, against a gap of 3.31 eV in r²SCAN with spin–orbit coupling.", "Within 0.3 eV of their top, the valence bands have maxima at the zone-boundary point k = (0, 1, 0.5) (one valley). Here k is in the reciprocal axes of the conventional cell. Valleys with a barrier of under 15 meV between them count as one."]}, "run_times": {"this_property": ["r²SCAN+SOC single point with band energies, 3 runs (5 atoms, 108 k-points): from 16 s (bands at 12 k-points) to 30 s (bands at 58 k-points) on 4 vCPUs (Intel Xeon), summing to 68 s.", "r²SCAN+SOC single point with band energies (5 atoms, 108 k-points, bands at 68 k-points): 24 s on 16 vCPUs (Intel Xeon).", "Gaussian-process model of a hybrid's correction to the bands, 3 runs: 2 s each on 4 vCPUs (AMD EPYC), summing to 6 s.", "HSE06+SOC single point with band energies, 2 runs (5 atoms, 54 k-points, light settings): 2.1 min (bands at 20 k-points) and 3.0 min (bands at 28 k-points) on 16 vCPUs (Intel Xeon).", "BoltzTraP2, band interpolation and Boltzmann transport (5 atoms, 10 bands, 130 irreducible k-points): 7 s on 4 vCPUs (AMD EPYC).", "BoltzTraP2, band interpolation and search for valleys (5 atoms, 10 bands, 130 irreducible k-points): 3 s on 4 vCPUs (AMD EPYC).", "Together these used 94 vCPU-minutes."]}}